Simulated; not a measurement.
{"formula": "LaSb5O12", "space_group": "R-3m", "property": "surface energy and band edges", "of": {"face": "(1 0 -1 1)", "terminations": ["O, with Sb at 0.28 Å beneath it as cut", "Sb, with 2 O at 0.53 Å beneath it as cut"]}, "method": {"name": "r²SCAN on a slab", "program": "dft"}, "notes": ["The cut breaks 7.0 Sb–O (1.98 Å) and 2.3 La–O (2.68 Å) bonds per nm², for the two new faces together.", "The slab's two sides differ, so its energy and stress are their means, and any pair of numbers is in the order of the terminations.", "The slab is bare and stoichiometric. A learned potential (PET-OMat) chose its cut.", "The values leave out spin–orbit coupling.", "The remaining notes are on the crystal's structure and ground state.", "The gap in r²SCAN is typically 20 to 30% too narrow, by our tests."], "caution": "Some of these results are doubtful; see the notes after them.", "structure": {"cell": {"a": 7.306, "c": 16.551}, "sites": [["La", "3a", 0, 0, 0], ["Sb", "6c", 0, 0, 0.3476], ["Sb", "9d", 0.5, 0, 0.5], ["O", "18h", 0.1247, 0.8753, 0.1338], ["O", "18h", 0.1316, 0.8684, 0.7167]], "relaxed_in": "r²SCAN", "starting_structure": "a measured one from the Crystallography Open Database", "slab": {"atoms": 54, "thickness_A": 17.7, "surface_cell": {"a": 6.95, "b": 6.94, "gamma": 116.5}}}, "values": {"mean_surface_energy_J_per_m2": null, "ionisation_energy_eV": null, "electron_affinity_eV": null}, "ground_state": {"method": "r²SCAN", "program": "dft", "energy_above_hull_meV_per_atom": 0, "magnetic_order": "none"}, "notes_on_the_results": {"notes": ["As cut, the slab has an electric field inside, from a polar cut or from charge that passes between its sides, and it wasn't relaxed. Another termination of this face needn't have one. Such a field tilts a slab's levels, and makes its energy depend on its thickness. So its figures are unreliable, and none is given as a value."], "on_the_method": {"known_error": "None applies, since it gives no value."}}, "run_times": {"this_property": ["The learned potential PET-OMat, first guess at the structure, which DFT may not use (18 atoms): 9 s on 4 vCPUs (Intel Xeon).", "The learned potential PET-OMat, screening and relaxations of candidate slabs, 4 runs (at most 128 atoms): from 3.0 min (1 face) to 7.3 min (12 faces) on 16 vCPUs, summing to 18 min.", "r²SCAN single point, 18 runs: from 10 s (36 atoms, 30 k-points) to 5.2 min (90 atoms, 48 k-points, cell with vacuum) on 16 vCPUs (AMD EPYC), summing to 18 min.", "r²SCAN single point, 6 runs: from 13 s (18 atoms, 45 k-points) to 2.2 min (54 atoms, 9 k-points, cell with vacuum) on 4 vCPUs (AMD EPYC), summing to 4.2 min.", "r²SCAN relaxation in a fixed cell, 6 runs (cell with vacuum): from 46 s (54 atoms, 6 k-points, 7 steps) to 2.4 min (108 atoms, 6 k-points, 6 steps) on 16 vCPUs (AMD EPYC), summing to 8.9 min.", "r²SCAN single point with band energies, 3 runs (cell with vacuum): from 97 s (72 atoms, 9 k-points, bands at 20 k-points) to 2.7 min (108 atoms, 6 k-points, bands at 14 k-points) on 16 vCPUs (AMD EPYC), summing to 6.0 min.", "r²SCAN single point with band energies (18 atoms, 3×3×3 k-mesh, bands at 1 k-point): 9 s on 4 vCPUs (AMD EPYC).", "HSE06 single point with band energies (18 atoms, 3×3×3 k-mesh, bands at 5 k-points): 26 s on 16 vCPUs (AMD EPYC).", "HSE06 single point, 3 runs (cell with vacuum): from 19 min (72 atoms, 2 k-points) to 76 min (54 atoms, 4 k-points) on 16 vCPUs (AMD EPYC), summing to 1.9 h.", "Together these used 44 vCPU-hours.", "These runs were for 6 cuts of its faces together."]}}